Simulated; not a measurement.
{"formula": "Sr2WMoO6", "space_group": "P2_1/c", "property": "effective masses", "method": {"name": "r²SCAN+U without spin–orbit coupling or phonons, as the bare bands' conductivity masses, averaged over each edge's carriers at 300 K", "program": "The DFT code and BoltzTraP2 26.3.1"}, "notes": ["A carrier's mass is the harmonic mean over directions.", "The distance to the next band is the least at one k-point, among the states within 0.1 eV of the edge.", "Spin–orbit coupling on its heavy atoms can change the masses markedly.", "The moments are held in their order, which a real crystal may have lost at 300 K. Another order, even of nearly the same energy, can halve or double a heavy mass.", "Values are capped at 50 mₑ. A heavier mass is only rough, and the interpolation's noise can make it far too light.", "These masses can depend strongly on the U, and with the same U two codes differed by a quarter in one of our tests. Real carriers in such a crystal may hop as small polarons, which are left out.", "Coordinates of k are in the reciprocal axes of the conventional cell.", "The remaining notes are on the crystal's structure and ground state.", "The gap in r²SCAN+U may be too narrow, but a U on Mo or W can also open a gap in a crystal that is really a metal.", "The magnetic orders were compared without spin–orbit coupling, which is strong on W, and can change which is lowest.", "r²SCAN+U can choose the wrong magnetic order, or give one to a crystal that really has none."], "caution": "Some of these results are doubtful; see the notes after them.", "values": {"electron_mass_mₑ": 3.2, "electron_masses_by_direction_mₑ": {"at 4° from the normal to the ab plane": 1.7, "along b": 5.2, "at 4° from a": 5.8}, "electron_density_of_states_mass_mₑ": 4.3, "effective_density_of_conduction_states_at_300_K_per_cm3": 2.2e+20, "conduction_bottom_at": "zone-boundary point k = (0.5, 0.5, −1)", "distance_to_the_next_conduction_band_of_its_spin_eV": 0.02, "hole_mass_mₑ": 2.4, "hole_masses_by_direction_mₑ": {"along b": 1.4, "along a": 1.9, "normal to the ab plane": "over 50"}, "hole_density_of_states_mass_mₑ": 4.1, "effective_density_of_valence_states_at_300_K_per_cm3": 2.1e+20, "valence_top_at": "zone-boundary point k = (0.5, 0.5, −0.5)", "distance_to_the_next_valence_band_of_its_spin_eV": 0.61}, "structure": {"cell": {"a": 5.724, "b": 5.74, "c": 9.771, "beta": 126}, "sites": [["Sr", "4e", 0.2574, 0.0242, 0.7499], ["W", "2a", 0, 0, 0], ["Mo", "2d", 0.5, 0, 0.5], ["O", "4e", 0.1783, 0.0083, 0.2381], ["O", "4e", 0.2489, 0.7277, 0.0332], ["O", "4e", 0.3041, 0.216, 0.0318]], "relaxed_in": "r²SCAN+U (U = 3 eV on W and 2.7 eV on Mo)", "starting_structure": "a calculated one from the Alexandria database"}, "ground_state": {"method": "r²SCAN+U", "program": "dft", "energy_above_hull_meV_per_atom": 0, "magnetic_order": "antiferromagnetic"}, "notes_on_the_results": {"notes": ["The valence band comes within 0.02 eV of its top at the zone-boundary point k = (0.5, 0.5, −1) too.", "Holes, whose edge lies at the zone-boundary point k = (0.5, 0.5, −0.5): 1.41 mₑ along b, 1.86 along a and 710 normal to the ab plane, with a harmonic mean of 2.40. Their band comes within 0.02 eV of that edge at the zone-boundary point k = (0.5, 0.5, −1), where the gap counts as direct. Their density-of-states mass, with all bands and valleys, is 4.10 mₑ. At the edge's own wavevector, the next band of its spin lies 0.63 eV lower. Among the states within 0.1 eV of the edge, that vertical distance falls to about 0.61 eV.", "HSE06 puts the conduction bottom at zone-boundary point k = (0, 0, 0.5), so the electrons' masses may differ from these.", "The remaining notes are on the crystal's structure and ground state.", "The lowest calculated mixture of competing phases rests on the fitted energy of Mo, with which that metal's compounds are usually off by 0.1 eV for each of its atoms, and seldom by over 0.3. Alloys and other metal-rich compounds of Mo are left out in r²SCAN+U, and one of them might lower the mixture."], "on_the_method": {"known_error": "We have no test on magnets or on bands as narrow as its electrons', whose masses depend strongly on the functional and the U, and whose real carriers often hop as small polarons."}}, "run_times": {"this_property": ["r²SCAN+U single point with band energies, 5 runs (20 atoms, 150 k-points, spin-polarised): from 37 s (bands at 101 k-points) to 61 s (bands at 320 k-points) on 16 vCPUs (AMD EPYC), summing to 4.0 min.", "BoltzTraP2, band interpolation and Boltzmann transport (20 atoms, 8 bands, 636 irreducible k-points): 8 s on 4 vCPUs (AMD EPYC).", "Together these used 64 vCPU-minutes."]}}